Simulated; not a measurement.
{"formula": "Y2NCl3", "space_group": "C2/m", "property": "electronic permittivity and Born charges", "method": {"name": "HSE06 perturbation theory, with the ions held, on the structure from r²SCAN", "program": "dft", "known_error": "In our tests of HSE06 on 19 crystals without moments, the electronic permittivity was typically 2% from the measured one, and at worst 35% too low."}, "notes": ["The indices and the reflectance, at normal incidence, hold well below the gap and above the vibrations, and the polarisability is by Clausius and Mossotti's relation. A single permittivity is a mean over directions, and the single index and the reflectance follow from the mean electronic permittivity. The principal indices are listed lowest first, and the birefringence is their spread.", "Tensors have x along a and y in the plane of a and b, and a Born tensor is that of the atom at its site's listed position, with a row for each direction of the field. An element's sites are numbered in the structure's order.", "The structure's stability wasn't tested in HSE06.", "The remaining notes are on the crystal's structure and ground state.", "The gap of a halide in r²SCAN is typically 25 to 35% too narrow, by our tests."], "caution": "The crystal's structure or ground state is in some doubt; see the notes after the results.", "structure": {"cell": {"a": 15.833, "b": 3.828, "c": 10.555, "beta": 120.33}, "sites": [["Y", "4i", 0.0872, 0, 0.454], ["Y", "4i", 0.3634, 0, 0.2075], ["N", "4i", 0.0761, 0, 0.6567], ["Cl", "4i", 0.1637, 0, 0.0131], ["Cl", "4i", 0.2743, 0, 0.3852], ["Cl", "4i", 0.4497, 0, 0.7532]], "relaxed_in": "r²SCAN", "starting_structure": "a measured one from the Crystallography Open Database"}, "values": {"electronic_permittivity": 3.58, "refractive_index": 1.89, "principal_refractive_indices": [1.813, 1.919, 1.942], "birefringence": 0.129, "reflectance_below_the_gap": 0.095, "electronic_polarisability_Å3_per_formula_unit": 15.2, "electronic_permittivity_tensor": [[3.38, 0, 0.17], [0, 3.77, 0], [0.17, 0, 3.59]], "born_charges_e": [{"site": "Y1", "mean": 2.95, "tensor": [[3.21, 0, 0.3], [0, 2.69, 0], [0.15, 0, 2.95]]}, {"site": "Y2", "mean": 3.53, "tensor": [[2.53, 0, 0.3], [0, 4.37, 0], [0.48, 0, 3.68]]}, {"site": "N", "mean": -2.98, "tensor": [[-2.36, 0, -0.22], [0, -3.6, 0], [-0.18, 0, -2.98]]}, {"site": "Cl1", "mean": -1.27, "tensor": [[-0.79, 0, -0.3], [0, -1.24, 0], [-0.39, 0, -1.76]]}, {"site": "Cl2", "mean": -1.19, "tensor": [[-1.55, 0, 0.02], [0, -1.09, 0], [0.03, 0, -0.93]]}, {"site": "Cl3", "mean": -1.04, "tensor": [[-1.04, 0, -0.09], [0, -1.13, 0], [-0.1, 0, -0.97]]}]}, "ground_state": {"method": "r²SCAN", "program": "dft", "energy_above_hull_meV_per_atom": 0, "magnetic_order": "none"}, "notes_on_the_results": {"notes": ["The remaining notes are on the crystal's structure and ground state.", "Its volume ends 5% larger than in the measured structure from which it began, which is beyond the usual error."]}, "run_times": {"this_property": ["HSE06 single point (12 atoms, 24 k-points): 13 s on 16 vCPUs (AMD EPYC).", "HSE06 DFPT permittivity and Born charges with their ground state (12 atoms, 24 k-points, further k-points of its own for the field's response): 56 s on 16 vCPUs (AMD EPYC).", "Together these used 18 vCPU-minutes."]}}